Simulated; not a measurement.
{"formula": "LaYMg2Ag4", "space_group": "R-3m", "property": "relaxed structure and formation energy", "method": {"name": "r²SCAN", "program": "dft", "known_error": "On alloys and other crystals with few anions or none in our tests, it missed measured formation enthalpies by 0.05 eV per atom and volumes by 1.5% on average. Its competing phases and elements may have used any of our builds. Put on one zero, their energies agreed within 0.13 meV per atom in nine of ten, but about one magnetic run in fifty ended in another state."}, "notes": ["The hull is built from a list of measured and predicted phases of these elements, in the same method. Most of those were relaxed by a learned potential and then loosely by DFT, which in a few left the potential's cell as it was.", "In our tests the cohesive energies of 22 transition metals missed by 0.4 eV per atom on average, and a compound carries its elements' errors in proportion.", "The states at the Fermi level are averaged over about 0.1 eV.", "A label such as Ag1 counts that element's sites, in the structure's order.", "Our list of phases has no other structure of this formula, so none was compared."], "values": {"formation_energy_eV_per_atom": -0.27, "energy_above_hull_meV_per_atom": 16, "cohesive_energy_eV_per_atom": 3.14, "band_gap_eV": 0.0, "states_at_fermi_level_per_eV_per_atom": 0.75, "unenhanced_sommerfeld_coefficient_mJ_per_K2_per_mol_of_atoms": 1.78, "density_g_per_cm3": 6.51, "volume_Å3_per_atom": 22.58, "magnetic_order": "none", "dimensions_of_bonding": 3, "is_polar": false, "nearest_neighbours_Å": {"Y–Ag": 2.91, "Mg–Ag": 2.92, "La–Ag": 3.18}, "neighbours": {"La": "8 Ag at 3.18 Å and 6 Mg at 3.67 Å", "Y": "8 Ag (2 at 2.91 and 6 at 3.07 Å) and 6 Mg at 3.48 Å", "Mg": "7 Ag (3 at 2.92, 3 at 2.93 and 1 at 3.30 Å), 3 Y at 3.48 Å and 3 La at 3.67 Å", "Ag1": "4 Mg (3 at 2.92 and 1 at 3.30 Å), 3 Y at 3.07 Å, 1 La at 3.18 Å and 3 Ag at 3.27 Å", "Ag2": "1 Y at 2.91 Å, 3 Mg at 2.93 Å, 3 La at 3.18 Å and 3 Ag at 3.27 Å"}, "lowest_mixture_of_other_formulas": [{"formula": "YMgAg2", "space_group": "Fm-3m", "share_of_atoms": 0.5, "formation_energy_eV_per_atom": -0.294, "structure_is_from": "the Materials Project"}, {"formula": "La4Mg3Ag10", "space_group": "Cmce", "share_of_atoms": 0.236, "formation_energy_eV_per_atom": -0.288, "structure_is_from": "the Materials Project"}, {"formula": "LaMgAg", "space_group": "P-62m", "share_of_atoms": 0.167, "formation_energy_eV_per_atom": -0.268, "structure_is_from": "the Materials Project"}, {"formula": "LaMg2Ag4", "space_group": "I4/mmm", "share_of_atoms": 0.097, "formation_energy_eV_per_atom": -0.273, "structure_is_from": "OQMD"}], "energy_above_that_mixture_meV_per_atom": 16}, "structure": {"cell": {"a": 4.859, "c": 26.501}, "sites": [["La", "3a", 0, 0, 0], ["Y", "3b", 0, 0, 0.5], ["Mg", "6c", 0, 0, 0.2443], ["Ag", "6c", 0, 0, 0.1199], ["Ag", "6c", 0, 0, 0.39]], "relaxed_in": "r²SCAN", "before_relaxation": {"source": "a calculated one from the Alexandria database", "space_group": "R-3m", "cell": {"a": 5.061, "c": 24.562}, "sites": [["La", "3a", 0, 0, 0], ["Y", "3b", 0, 0, 0.5], ["Mg", "6c", 0, 0, 0.2484], ["Ag", "6c", 0, 0, 0.1294], ["Ag", "6c", 0, 0, 0.3781]]}}, "notes_on_the_results": {"notes": ["DFT reaches this structure both by itself and after a learned potential has taken the relaxation's first steps. No distortion of lower symmetry was looked for, except any that an order of spins or orbitals brings, so the crystal may be unstable against one.", "The formation energy is relative to double hcp La, hcp Y (ferromagnetic in r²SCAN, unlike the real metal; the moments lower that metal by about 40 meV per Y atom), hcp Mg and fcc Ag.", "No lower state came from starting with parallel spins."]}, "run_times": {"relaxation_and_ground_state": ["The learned potential PET-MAD, first guess at the structure, which DFT may not use (8 atoms): 11 s on 4 vCPUs (AMD EPYC).", "r²SCAN single point, 6 runs (8 atoms): from 7 s (196 k-points, light settings) to 16 s (50 k-points, spin-polarised) on 4 vCPUs (AMD EPYC), summing to 76 s.", "r²SCAN relaxation, 3 runs (8 atoms, 256 k-points): from 9 s (5 steps) to 16 s (9 steps) on 16 vCPUs (AMD EPYC), summing to 34 s.", "r²SCAN relaxation (8 atoms, 108 k-points, 4 steps): 12 s on 4 vCPUs (AMD EPYC).", "r²SCAN single point with band energies (8 atoms, 256 k-points, bands at 150 k-points): 8 s on 16 vCPUs (AMD EPYC).", "Together these used 18 vCPU-minutes."]}}